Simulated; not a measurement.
{"material": "amorphous Si₉Se₇₃Te₁₈", "family": "selector and phase-change alloys", "design": {"base": "Se", "second": "Te", "second_percent": 18, "third": "Si", "third_percent": 9, "fourth": null, "fourth_percent": 0}, "nominal_atomic_percent": {"Se": 73.0, "Si": 9.0, "Te": 18.0}, "method": "A learned potential (a NEP) cooled 6 melts of about 100 atoms (starting temperature 1200 K) at 0.7 K/ps, under 0.3 GPa, and another, PET-MAD, annealed them. r²SCAN+rVV10 then relaxed each glass's atoms and volume at 0 K. The melts were cooled under a load, which was chosen to bring six trial glasses near their measured densities. So fast a quench leaves more disorder than a real glass has, and the composition may really crystallise or unmix. VASP then calculated the cells in r²SCAN+rVV10 at one k-point, without spin. A cell counts as relaxed if no force is over 0.15 eV/Å. A learned potential proposes how the ions follow a strain or a field, and directions in which it slides are pinned. That can leave one cell's modulus a fifth too high. The moduli are Voigt's averages, an upper bound. Neighbours are counted within 0.4 Å of the sum of their covalent radii but not across four-membered rings, and their means are over the atoms. The mean bond length averages each kind of bond's median. The formation energy is from the elements' crystals and molecules, whose runs had their own cutoff and k-meshes, with no correction. The electrons' responses are plain r²SCAN's. The spectrum is of independent electrons on a finer mesh, with the empty bands raised by HSE06's shift. Tauc's line is fitted where α is 100,000 to 400,000 per cm. The index is at 1550 nm, from that spectrum alone. The index leaves out the defects' absorption, below the Tauc gap or under 0.25 eV in r²SCAN. A nearly gapless cell's index can be a fifth from the others'.", "check_against_measurements": {"summary": "Against measurements on chalcogenide films and glasses, this method's mean error, and its root-mean-square error in a change, were: density 3% low and 4% (32 cases, and 1 with no value); Young's modulus 14% low and 20% (32 cases); index 7% high and 11% (18 cases); dielectric constant κ 4% high and 24% (8 cases, and 2 with no value); Tauc gap 22% low and 29% (27 cases). Over amorphous materials of all sorts, they were 1% high and 2% for 50 bond lengths, and 1% high and 13% for 53 coordination numbers. Between like materials the Tauc gap did no better than predicting no change. There were too few cases to judge dielectric constant κ. No formation energy or thermal conductivity was compared.", "properties": {"density": {"bar": "met", "least_change_taken_as_resolved": "10%"}, "Young's modulus": {"bar": "missed, with an error in a change of 20%, against a bar of 13% and 44% for predicting no change", "least_change_taken_as_resolved": "22%"}, "refractive index": {"bar": "missed, with an error in a change of 11%, against a bar of 3.5% and 22% for predicting no change", "least_change_taken_as_resolved": "13%"}, "mean bond length": {"bar": "missed, with an error in a change of 2.7% among films, against a bar of 2% and 22% for predicting no change", "least_change_taken_as_resolved": "4%"}, "mean coordination number": {"bar": "missed, with an error in a change of 13% (15% among films), against a bar of 10% and 69% for predicting no change", "least_change_taken_as_resolved": "17%"}}, "failed": {"Tauc gap, between like materials": "an error in a change of 29%, against a bar of 9% and 24% for predicting no change"}}, "remarks": ["Tauc's line is fitted to the cells' mean r²SCAN spectrum of independent electrons, raised by that much, where α is 100,000 to 400,000 cm⁻¹."], "density_g_per_cm3": {"mean": 4.379, "standard_error": 0.041, "cells": 6}, "youngs_modulus_gpa": {"mean": 14.177, "standard_error": 1.152, "cells": 6}, "refractive_index": {"mean": 3.09, "standard_error": 0.073, "cells": 4}, "static_dielectric_constant": {"mean": 13.443, "standard_error": 1.488, "cells": 3}, "tauc_gap_ev": {"mean": 1.055, "standard_error": 0.08, "cells": 4}, "mean_coordination": {"mean": 2.24, "standard_error": 0.013, "cells": 6}, "mean_bond_length_angstrom": {"mean": 2.425, "standard_error": 0.006, "cells": 6}, "formation_energy_ev_per_atom": {"mean": -0.034, "standard_error": 0.003, "cells": 6}, "reuss_lower_bound_on_youngs_modulus_gpa": 12.415, "neighbours": {"Se": {"Se": {"number": 1.027, "median_distance_angstrom": 2.36}, "Si": {"number": 0.493, "median_distance_angstrom": 2.29}, "Te": {"number": 0.477, "median_distance_angstrom": 2.588}}, "Si": {"Se": {"number": 4.0, "median_distance_angstrom": 2.29}}, "Te": {"Se": {"number": 1.935, "median_distance_angstrom": 2.588}, "Te": {"number": 0.407, "median_distance_angstrom": 2.847}}}, "spectrum": {"note": "Near and below the gap it includes the defect states that so fast a quench leaves.", "photon_energy_ev": [0.1, 0.6, 1.1, 1.6, 2.1, 2.6, 3.1, 3.6, 4.1], "epsilon_2": [0.0, 4.729, 1.36, 3.473, 5.941, 8.328, 9.106, 8.822, 7.774]}, "notes_on_the_results": {"remarks": ["Cell 1 gave no response to a field. Its gap in r²SCAN is under 0.25 eV, which is too narrow for a finite field.", "HSE06's highest filled and lowest empty levels at Γ, which may be a defect's, lie 0.30, 0.94, 1.09, 1.34 eV apart in the cells. It puts the six levels on each side of the gap 0.43 eV further apart, on average, than r²SCAN does.", "The cells' own indices are 3.145, 3.188, 3.155, 2.862, and those cells' mean density is 4.425 g/cm³."]}, "run_times": ["melt and quench on a learned NEP in LAMMPS, and an anneal on PET-MAD-S 1.6, 6 runs (100 atoms): 838 to 1,277 s each on 4 vCPUs (AMD EPYC, Intel Xeon).", "r²SCAN+rVV10 relaxation in VASP, 6 runs (100 atoms): 1,126 to 2,092 s each on 16 vCPUs (AMD EPYC).", "r²SCAN response to a field in VASP, with no result: 135 s on 16 vCPUs (AMD EPYC).", "r²SCAN+rVV10 elastic constants in VASP, 6 runs (100 atoms): 929 to 1,348 s each on 16 vCPUs (AMD EPYC, Intel Xeon).", "HSE06 levels in VASP, 4 runs (100 atoms): 157 to 269 s each on 16 vCPUs (AMD EPYC, Intel Xeon).", "r²SCAN optical spectrum in VASP, 4 runs (100 atoms): 393 to 1,056 s each on 16 vCPUs (AMD EPYC, Intel Xeon).", "r²SCAN response to a field in VASP, 3 runs (100 atoms): 2,500 to 3,457 s each on 16 vCPUs (AMD EPYC).", "r²SCAN+rVV10 force constants in VASP, 3 runs (100 atoms): 839 to 1,420 s each on 16 vCPUs (AMD EPYC, Intel Xeon)."]}